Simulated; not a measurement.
{"formula": "WO2", "space_group": "P4_2/mnm", "property": "core-level binding energy in X-ray photoemission", "of": {"line": "O 1s"}, "method": {"name": "r²SCAN+U (U = 3 eV on W) without the valence electrons' spin–orbit coupling, with a core electron lifted to the Fermi level on one atom in a supercell of 48 atoms, and the valence electrons relaxed (ΔSCF)", "program": "dft", "known_error": "We have set no line with a U against a measurement. Without one, r²SCAN's own energies in crystals with a gap were usually too high, by up to 1.3 eV for a 1s line and 3.8 for others."}, "notes": ["The spins were started in the crystal's ferromagnetic order.", "The energies are the calculation's own, with no measured line to set their scale. In the supercell, the DFT code's search for a lower state of the electrons was off. Satellites, vibrations and surfaces are left out.", "The remaining notes are on the crystal's structure and ground state.", "The magnetic orders were compared without spin–orbit coupling, which is strong on W, and can change which is lowest.", "r²SCAN+U can choose the wrong magnetic order, or give one to a crystal that really has none."], "caution": "Some of these results are doubtful; see the notes after them.", "structure": {"cell": {"a": 4.649, "c": 3.243}, "sites": [["W", "2a", 0, 0, 0], ["O", "4f", 0.3038, 0.3038, 0]], "relaxed_in": "r²SCAN+U (U = 3 eV on W)", "starting_structure": "a calculated one from the Materials Project"}, "values": {"binding_energy_from_the_fermi_level_eV": 530.34, "counted_from": "the Fermi level"}, "ground_state": {"method": "r²SCAN+U", "program": "dft", "energy_above_hull_meV_per_atom": 0, "magnetic_order": "ferromagnetic"}, "notes_on_the_results": {"notes": ["The crystal has few states at the Fermi level, so the lifted electron may raise that level in the supercell, and the energy with it. In r²SCAN such crystals' lines lay up to 0.8 eV above those with the electron taken out.", "A magnetic oxide or halide that has no gap here may be a false metal, whose orbitals can rearrange throughout the supercell once the hole lowers the symmetry, and so make the hole too cheap. A cell of 24 atoms gives the same cost within 0.1 eV, which shows no sign of such a rearrangement. It doesn't tell whether the real crystal has a gap.", "The remaining notes are on the crystal's structure and ground state.", "One compound that might be among its lowest competing phases, W₈O₂₁ (from the Materials Project, space group Pbam, with 116 atoms in its primitive cell), went uncalculated, so the energy above the hull may be too low.", "The lowest calculated mixture of competing phases rests on the fitted energy of W, with which that metal's compounds are usually off by 0.1 eV for each of its atoms, and seldom by over 0.3. Alloys and other metal-rich compounds of W are left out in r²SCAN+U, and one of them might lower the mixture.", "The gap depends on the magnetic order: on the k-points of the final runs in r²SCAN+U, an order with opposed spins at +19.4 meV per W has a gap of about 0.6 eV, where the given order has none.", "The crystal comes out as a metal with its U, which suits insulators: a U favours moments, and an order of charges or orbitals that would open a gap can be missed.", "A U works against bonds between atoms of Mo or W, and favours moments in their place: in our tests with r²SCAN, it removed the pairs of MoO₂'s measured structure, and took the real La₂Mo₂O₇ from 9 to 67 meV per atom above the hull. Here such atoms have moments and lie near enough to bond, so those moments, the structure and any gap may be false, and the crystal may seem more stable than it is."]}, "run_times": {"this_property": ["r²SCAN+U single point, 2 runs (6 atoms, spin-polarised): 5 s (300 k-points) and 7 s (600 k-points) on 4 vCPUs (AMD EPYC).", "r²SCAN+U ΔSCF core-level binding energy from a ground state and a core-hole run, 2 runs (75 k-points, spin-polarised): 61 s (24 atoms) and 4.5 min (48 atoms) on 16 vCPUs.", "r²SCAN single point (6 atoms, 600 k-points, spin-polarised): 9 s on 4 vCPUs (AMD EPYC).", "r²SCAN ΔSCF core-level binding energy from a ground state and a core-hole run (48 atoms, 75 k-points, spin-polarised): 3.9 min on 16 vCPUs (AMD EPYC).", "Together these used 2.5 vCPU-hours."]}}